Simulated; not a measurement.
{"formula": "Ba2Zn3InGa4", "space_group": "P-4m2", "property": "optical response and colour of a metal", "method": {"name": "r²SCAN", "program": "dft", "known_error": "In our tests on 21 metals, its reflectance near 633 nm missed the measured one by 4 percentage points in the median, but by 19 to 28 in copper, TiN and AuAl₂, and in an earlier test by 38 in VN."}, "notes": ["The spectrum is that of independent particles, without local fields or spin–orbit coupling. The free electrons' damping isn't calculated, but taken as 0.1 eV. The transitions between bands are smeared by 0.1 eV, and their lifetimes, which would smooth peaks and dips, are left out.", "A reflectance is a flat surface's at normal incidence, and the colour is that of its mirror reflection in daylight. They and ε are means over polarisations. The film is free-standing and has that mean ε, and the sunlight is AM1.5G. The sphere is far smaller than the wavelength, and a value for a range is a mean over photon energy. The dip is the lowest clear local minimum from 390 to 750 nm, and its place is only rough.", "The lowest plasmon is taken as the first energy at which ε₁ rises through zero with an ε₂ under 2, or under 5 if that zero is sharp. The strongest peak of energy loss can lie far higher. Over 8 eV ε₁ often grazes zero, so the plasmon can be many eV wide, and another zero could have counted. Its energy hasn't been tested against measurement."], "structure": {"cell": {"a": 4.532, "c": 11.124}, "sites": [["Ba", "2g", 0, 0.5, 0.2571], ["Zn", "1a", 0, 0, 0], ["Zn", "2g", 0, 0.5, 0.6228], ["In", "1b", 0.5, 0.5, 0], ["Ga", "1c", 0.5, 0.5, 0.5], ["Ga", "1d", 0, 0, 0.5], ["Ga", "2g", 0, 0.5, 0.8588]], "relaxed_in": "r²SCAN", "starting_structure": "a calculated one from the Alexandria database"}, "values": {"unscreened_plasma_energy_of_free_electrons_eV": 4.94, "least_unscreened_plasma_energy_over_polarisations_eV": 3.78, "polarisation_of_plasmon_and_onset": "across c", "lowest_plasmon_eV": 11.24, "interband_onset_eV": null, "reflectance_percent": {"450 nm": 56, "550 nm": 54, "633 nm": 53, "650 nm": 52}, "permittivity_at_633_nm": {"ε1": 0.69, "ε2": 20}, "dip_in_reflectance": {"wavelength_nm": 670, "reflectance_percent": 52}, "interband_ε2": {"0.5 eV": 49, "0.75 eV": 26, "1 eV": 18, "1.25 eV": 17, "1.5 eV": 18, "2 eV": 20, "3 eV": 16, "5 eV": 5.1}, "colour_CIELAB": {"L*": 78, "a*": 2, "b*": -2, "C*": 2}, "sunlight_absorbed_by_an_opaque_piece_percent": 39, "daylight_through_a_10_nm_film_percent": 24, "width_of_hyperbolic_range_eV": 0.0, "absorption_of_a_small_sphere_in_water_um2_per_um3": {"400 to 700 nm": 14, "700 to 1350 nm": 7.1}, "mean_interband_ε2_from_800_to_2500_nm": 23}, "ground_state": {"method": "r²SCAN", "program": "dft", "energy_above_hull_meV_per_atom": 40, "magnetic_order": "none"}, "notes_on_the_results": {"notes": ["The free electrons' plasma energy is 4.94 eV (5.4 across c and 3.8 along c). The plasmon is given for light polarised across c, where the crystal conducts best. With the transitions between bands, the lowest plasmon lies at 11.24 eV, where that polarisation's ε₁ rises through zero and ε₂, with the free electrons' part, is 0.52.", "For light polarised across c, the ε₂ of the transitions between bands is already over 1 at 0.3 eV, the lowest energy that is looked at, so no onset is given. A clear window, in which it stays under 1 just above the plasmon, is looked for only where the plasmon lies under 5 eV.", "At 633 nm, by axis, ε is −0.67 + 21i across c and 3.4 + 16i along c. Depending on the polarisation, it reflects 55% across c and 47% along c, a contrast of 8 points.", "The absorption of a small sphere of it in water has no strong, clear peak between 0.5 and 5 eV, but rises to 101 μm² per μm³ by 5 eV. The sphere's plasmon needs ε₁ near −3.5 and a small ε₂.", "From 1.49 eV to 2.63 eV, ε₁ is negative for one polarisation and positive for another, and that is the widest of several such stretches. But to count as hyperbolic it has to be larger in size than ε₂ in both, and no such range is 0.05 eV wide. Within that stretch it comes nearest at 2.10 eV, where ε is −3.6 + 21i across c and 2.8 + 17i along c."]}, "run_times": {"this_property": ["r²SCAN single point with independent-particle optics (10 atoms, 256 k-points, 128-point k-mesh for the optics, 137 bands, k·p interpolation between the k-points): 96 s on 4 vCPUs (AMD EPYC)."]}}